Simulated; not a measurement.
{"formula": "MnFe2", "space_group": "C2/m", "property": "phonon-limited electrical resistivity", "method": {"name": "Harmonic phonons and their coupling to each spin's electrons by linear response in PBEsol, without spin–orbit coupling, and then the Boltzmann equation with the spins held in the ground state's order, whose result our own script scales to the converged plasma energies", "program": "dft", "known_error": "It leaves out magnons and disorder of the spins, and in our tests it gave 0.24 to 0.79 times the measured resistivities of seven magnets that are ordered at 300 K, and Fe's current a polarisation of 21%, against 77% measured in a film (arXiv:2412.20531)."}, "notes": ["Its metals are perfectly ordered here, and a real alloy of them may not be. The resistivity is the ordered model's. Scattering by disorder is left out, and can far outweigh the phonons', so the disordered alloy's may be many times higher.", "The mesh of phonons stands for a supercell 11 Å wide.", "Magnons and disorder of the spins are left out. They add to the resistivity and mix the two spins' currents, the more so the nearer the ordering temperature is, which isn't calculated here.", "A magnet's phonons are interpolated plainly, with no correction from the mesh for the Fermi surface, which can put λ a fifth or more off.", "These numbers are for spins that are held in order, which can itself make directions differ. If the real crystal orders only below 300 K, or not at all, then at 300 K its current isn't polarised, and any disordered moments may scatter more than the phonons do.", "It's in PBEsol since we don't run r²SCAN's linear response on magnets.", "The remaining notes are on the crystal's structure and ground state.", "r²SCAN puts the magnetic metals Cr, Fe and Co too low in energy beside many of their compounds, so one that has been made can seem unstable, most of all where that element is among its competing phases.", "r²SCAN can give a metal moments that are too large, or that the real one lacks, and can choose the wrong order.", "r²SCAN's large moments on Mn made several metals' volumes over 5% too large in our tests."], "caution": "Some of these results are doubtful; see the notes after them.", "values": {"resistivity_300K_microohm_cm": 85, "principal_resistivity_300K_microohm_cm": [71, 82, 110], "current_weighted_mean_free_path_300K_nm": 2.3, "size_of_the_currents_spin_polarisation_percent": 0, "carriers_by_spin": {"each": {"plasma_energy_eV": 1.7, "states_at_fermi_level_per_eV_per_atom": 0.44, "electron_phonon_coupling_lambda": 0.43, "transport_electron_phonon_coupling": 0.44}}}, "structure": {"cell": {"a": 9.066, "b": 2.895, "c": 5.962, "beta": 109.28}, "sites": [["Mn", "4i", 0.3284, 0, 0.168], ["Fe", "2a", 0, 0, 0], ["Fe", "2c", 0, 0, 0.5], ["Fe", "4i", 0.3443, 0, 0.6688]], "relaxed_in": "r²SCAN", "starting_structure": "a calculated one from the Alexandria database"}, "ground_state": {"method": "r²SCAN", "program": "dft", "energy_above_hull_meV_per_atom": 98, "magnetic_order": "antiferromagnetic"}, "notes_on_the_results": {"notes": ["The values aren't for the structure given, but for the one to which it relaxes again in PBEsol, where its volume is 12.1% smaller, its cell's proportions change by 3% and its atoms move by up to 0.11 Å. The moments within its atoms' spheres are 37% below the ground state's.", "The resistivity that is given without an axis is the inverse of the conductivity's mean over directions, any mean free path is a mean too, and each plasma energy a root mean square. The mean free path is so short that a real crystal's resistivity would begin to saturate.", "The two spins conduct alike along every direction, so the current isn't polarised.", "Any mean free path isn't scaled to the converged plasma energies, and its convergence wasn't checked. With an eighth of the points on the mesh for the Fermi surface, the resistivity differs by up to 4%. For any spin that carries much of the current, the full mesh's density of states is within 3% of the converged one. The phonons' own mesh wasn't refined. At q = (0, 0, 0.5), q = (0, 0.5, 0.5), q = (0.5, 0, 0), q = (0.5, 0, −0.5), q = (0.5, 0.5, 0) and q = (0.5, 0.5, −0.5) in the reciprocal axes of the cell that is given, where a distortion would double the magnetic cell, the phonons are merely interpolated, so an instability there could be missed.", "In PBEsol the crystal relaxed again to a volume 12% smaller than the ground state's. So a difference from a value for the structure given may be partly the structure's.", "The remaining notes are on the crystal's structure and ground state.", "The crystal's relaxation moved far from the starting structure.", "The crystal's relaxation began in space group Cm with 6 atoms in the primitive cell, and ended within 0.03 Å of the higher symmetry of space group C2/m."]}, "run_times": {"this_property": ["PBEsol single point (12 atoms, 60 k-points, spin-polarised): 14 s on 4 vCPUs (Intel Xeon).", "PBEsol single point (12 atoms, 648 k-points, spin-polarised): 15 s on 16 vCPUs (Intel Xeon).", "PBEsol relaxation (12 atoms, 264 k-points, spin-polarised, 8 steps): 26 s on 16 vCPUs (Intel Xeon).", "PBEsol DFPT electron–phonon coupling with its ground state and Boltzmann resistivity (12 atoms, 324 k-points, 12-point q-mesh, 6,144-point fine k- and q-mesh, spin-polarised): 5.4 h on 60 vCPUs (Intel Xeon).", "Together these used 325 vCPU-hours."]}}